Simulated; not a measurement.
{"formula": "C5H4CuN3O", "space_group": "Pnma", "property": "relaxed structure and formation energy", "method": {"name": "r²SCAN+rVV10", "program": "dft", "known_error": "On molecular and organic crystals with hydrogen in our tests, none with a Hubbard U, it put 14 formation energies 0.1 eV per atom below their measured enthalpies, and made volumes 5% too small, on average. Its competing phases and elements may have used one too. Put on one zero, their energies agreed within 0.13 meV per atom in nine of ten, but about one magnetic run in fifty ended in another state."}, "notes": ["The hull is built from a list of measured and predicted phases of these elements, in the same method. Most of those were relaxed by a learned potential and then loosely by DFT, which in a few left the potential's cell as it was.", "In our tests the cohesive energies of 22 transition metals missed by 0.4 eV per atom on average, and a compound carries its elements' errors in proportion.", "The formation energy leaves out zero-point energy, which matters with so much hydrogen.", "An organic compound can lie far above the hull and still keep, since its bonds change only over high barriers.", "The groups are judged by their atoms' distances, and leave out bonds to metals.", "A label such as C1 counts that element's sites, in the structure's order.", "The formation energy is relative to fcc Cu, graphite, O₂ molecules, N₂ molecules and H₂ molecules.", "Our list of phases has no other structure of this formula, so none was compared.", "r²SCAN+rVV10 puts Cu's and Ag's filled d levels too high, so such a compound's gap is typically 0.6 to 1.1 eV too narrow, and can close."], "caution": "Some of these results are doubtful; see the notes after them.", "structure": {"cell": {"a": 5.72, "b": 11.679, "c": 8.733}, "sites": [["Cu", "4c", 0.1832, 0.25, 0.147], ["C", "4c", 0.1208, 0.25, 0.4921], ["C", "8d", 0.0436, 0.5271, 0.8546], ["C", "8d", 0.1197, 0.0753, 0.9155], ["O", "4c", 0.1979, 0.25, 0.6192], ["N", "4c", 0.0411, 0.25, 0.3647], ["N", "8d", 0.077, 0.1039, 0.0623], ["H", "8d", 0.0771, 0.5498, 0.7364], ["H", "8d", 0.213, 0.1366, 0.8451]], "relaxed_in": "r²SCAN+rVV10", "before_relaxation": {"source": "a measured one from the Crystallography Open Database", "space_group": "Pnma", "cell": {"a": 5.904, "b": 11.593, "c": 9.038}, "sites": [["Cu", "4c", 0.1925, 0.25, 0.1644], ["C", "4c", 0.1037, 0.25, 0.4903], ["C", "8d", 0.0295, 0.5214, 0.858], ["C", "8d", 0.1103, 0.078, 0.9214], ["O", "4c", 0.1616, 0.25, 0.6163], ["N", "4c", 0.0449, 0.25, 0.3678], ["N", "8d", 0.0805, 0.1009, 0.0651], ["H", "8d", 0.0529, 0.5334, 0.7574], ["H", "8d", 0.1877, 0.1308, 0.8629]]}}, "values": {"formation_energy_eV_per_atom": -0.085, "energy_above_hull_meV_per_atom": 247, "cohesive_energy_eV_per_atom": 5.03, "band_gap_eV": 1.09, "gap_is_direct": true, "least_direct_gap_eV": 1.09, "density_g_per_cm3": 2.11, "volume_Å3_per_atom": 10.42, "magnetic_order": "none", "covalent_groups_of_non_metals_per_formula_unit": {"CNO": 1, "C4H4N2": 1}, "dimensions_of_bonding": 3, "is_polar": false, "nearest_neighbours_Å": {"C–H": 1.08, "C–O": 1.19, "C–N": 1.2, "Cu–N": 1.96}, "neighbours": {"Cu": "4 N (2 at 1.96, 1 at 2.05 and 1 at 2.07 Å) [CuN₄ tetrahedron, angles 103 to 121°]", "C1": "1 O at 1.19 Å and 1 N at 1.20 Å (O–C–N 179°)", "C2 and C3": "1 H at 1.08 Å, 1 N at 1.34 to 1.35 Å and 1 C at 1.38 Å (N–C–C 122°)", "O": "1 C at 1.19 Å", "N1": "1 C at 1.20 Å and 2 Cu at 2.05 and 2.07 Å", "N2": "2 C at 1.34 and 1.35 Å (116° apart) and 1 Cu at 1.96 Å", "H1 and H2": "1 C at 1.08 Å"}, "shortest_distances_of_other_pairs_Å": {"Cu–Cu": 3.38}, "lowest_mixture_of_other_formulas": [{"formula": "NH4CH2O2N", "space_group": "Ibam", "share_of_atoms": 0.393, "formation_energy_eV_per_atom": -0.731, "structure_is_from": "the Materials Project"}, {"formula": "C", "share_of_atoms": 0.286}, {"formula": "C3H6N6", "space_group": "P2_1/c", "share_of_atoms": 0.179, "formation_energy_eV_per_atom": -0.23}, {"formula": "N2", "space_group": "P4_2/mnm", "share_of_atoms": 0.071, "formation_energy_eV_per_atom": -0.047, "structure_is_from": "the Materials Project"}, {"formula": "Cu", "share_of_atoms": 0.071}], "energy_above_that_mixture_meV_per_atom": 247}, "measured": ["Measured at 295 K: a = 5.904 Å, b = 11.593 Å and c = 9.038 Å (Goher and Mautner, Journal of the Chemical Society Dalton Transactions, 1999; COD 7027502). The relaxed volume is 5.7% smaller. In the measured cell, the relaxed fractional coordinates put every atom but H within 0.22 Å of its measured place, and every H within 0.31 Å. A measured place of H is often rough, above all where it was found with X-rays, which hardly see H and put it too near the atom that it is bonded to. One C atom's nearest N in the measured crystal lies at 1.16 Å, and in the relaxed one those two lie 1.20 Å apart. Either the calculation or the measurement may be at fault, since published coordinates are often much less sure than the cell.", "Measured: volume 11.05 Å³/atom (295 K, diffraction)."], "notes_on_the_results": {"notes": ["DFT reaches this structure both by itself and after a learned potential has taken the relaxation's first steps. No distortion of lower symmetry was looked for, except any that an order of spins or orbitals brings, so the crystal may be unstable against one.", "Its volume ends 6% smaller than in the measured structure from which it began.", "Through its 4 N, Cu shares corners with 2 Cu (Cu–N–Cu 110°). That count leaves out C and O.", "The relaxed crystal is itself among the listed phases, and the Materials Project or the COD lists a sample in its space group.", "No moments survive from a start with parallel spins.", "The band gap is direct, at Γ. The valence bands are as high at a point near k = (0.25, 0, 0), to within 0.01 eV. Here k is in the reciprocal axes of the conventional cell."]}, "run_times": {"relaxation_and_ground_state": ["The learned potential PET-MAD, first guess at the structure, which DFT may not use (56 atoms): 23 s on 4 vCPUs (AMD EPYC).", "r²SCAN+rVV10 single point, 3 runs (56 atoms): from 17 s to 18 s (both of those: 16 k-points, spin-polarised) on 16 vCPUs (AMD EPYC), summing to 52 s.", "r²SCAN+rVV10 relaxation, 2 runs (56 atoms): 27 s (16 k-points, 9 steps) and 36 s (36 k-points, 10 steps) on 16 vCPUs (AMD EPYC).", "r²SCAN+rVV10 single point with band energies, 2 runs (56 atoms, 16 k-points): 17 s (bands at 17 k-points) and 24 s (bands at 43 k-points) on 16 vCPUs (AMD EPYC).", "Together these used 43 vCPU-minutes."]}}